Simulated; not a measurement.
{"formula": "SrTe2", "space_group": "I4/mcm", "property": "Seebeck coefficient against doping and temperature", "of": {"carriers": "holes"}, "method": {"name": "Boltzmann equation at a constant relaxation time, on HSE06's bands with spin–orbit coupling, as our own script fitted them to its levels and r²SCAN's", "program": "The DFT code and BoltzTraP2 26.3.1", "known_error": "In our tests on 16 doped crystals with gaps under 1 eV in r²SCAN, it missed 66 measured coefficients by 20 μV/K in the median, and nine in ten by under 70."}, "notes": ["BoltzTraP2 interpolated the bands from 403 k-points that symmetry leaves distinct, and misses further points near the edges by about 1 meV.", "Each mass is that of one parabolic band with as many holes and the same conductivity or Seebeck coefficient. Those are of the holes alone, and count the undoped crystal's own among them.", "The values without an axis are for grains of all orientations side by side.", "While one sign of carrier conducts, the coefficient depends on how the relaxation time changes with energy, and not on its length. The second set of values has scattering in proportion to the density of states, which in doped crystals missed measurements by more, nearly always falling short, and sometimes had the wrong sign.", "The highest power factor is sought among the dopings of 10¹⁷ to 10²¹ per cm³ that give the coefficient the carriers' own sign, and leave the Fermi level within 0.5 eV of the gap.", "Doping only moves the Fermi level in the static crystal's bands, which is crude at 10²¹ per cm³. Phonon drag and polarons are left out, and whether the crystal can be so doped or so heated isn't calculated.", "The remaining notes are on the crystal's structure and ground state.", "Without spin–orbit coupling, a narrow gap in r²SCAN+rVV10 of a compound of Sb, Te, Hg or Tl can be too wide as well as too narrow."], "caution": "Some of these results are doubtful; see the notes after them.", "values": {"net_doping_per_cm3": [1e+18, 1e+19, 1e+20, 1e+21], "seebeck_coefficient_microvolt_per_K": {"300 K": [390, 201, 64, null], "600 K": [482, 288, 119, null], "900 K": [296, 339, 164, null]}, "seebeck_coefficient_with_scattering_by_density_of_states_microvolt_per_K": {"300 K": [338, 155, 36, null], "600 K": [428, 235, 74, null], "900 K": [437, 284, 108, null]}, "seebeck_coefficient_by_axis_microvolt_per_K": {"a": {"300 K": [390, 201, 65, null], "600 K": [483, 289, 120, null], "900 K": [289, 340, 166, null]}, "c": {"300 K": [387, 198, 60, null], "600 K": [476, 281, 110, null], "900 K": [378, 327, 146, null]}}, "conductivity_over_relaxation_time_1e18_per_ohm_m_s": {"300 K": [0.078, 0.77, 7.1, null], "600 K": [0.074, 0.73, 6.8, null], "900 K": [0.11, 0.7, 6.5, null]}, "conductivity_over_relaxation_time_by_axis_1e18_per_ohm_m_s": {"a": {"300 K": [0.11, 1.1, 9.8, null], "600 K": [0.1, 1.0, 9.5, null], "900 K": [0.15, 0.96, 9.1, null]}, "c": {"300 K": [0.02, 0.2, 1.7, null], "600 K": [0.018, 0.18, 1.6, null], "900 K": [0.024, 0.16, 1.5, null]}}, "undoped_seebeck_coefficient_microvolt_per_K": {"600 K": -10, "900 K": -19}, "undoped_seebeck_coefficient_with_scattering_by_density_of_states_microvolt_per_K": {"600 K": 649, "900 K": 444}, "undoped_seebeck_coefficient_by_axis_microvolt_per_K": {"a": {"600 K": -27, "900 K": -32}, "c": {"600 K": 210, "900 K": 174}}, "undoped_conductivity_over_relaxation_time_1e18_per_ohm_m_s": {"600 K": 0.0029, "900 K": 0.082}, "undoped_conductivity_over_relaxation_time_by_axis_1e18_per_ohm_m_s": {"a": {"600 K": 0.004, "900 K": 0.12}, "c": {"600 K": 0.00058, "900 K": 0.015}}, "undoped_carriers_of_each_sign_per_cm3": {"600 K": 2.2e+16, "900 K": 6.7e+17}, "fermi_level_below_the_valence_band_top_eV": {"300 K": [-0.05, 0.02, 0.16, null], "600 K": [-0.16, -0.03, 0.15, null], "900 K": [-0.27, -0.11, 0.12, null]}, "conductivity_mass_in_electron_masses": {"300 K": [0.36, 0.37, 0.4, null], "600 K": [0.38, 0.39, 0.41, null], "900 K": [0.41, 0.41, 0.43, null]}, "seebeck_mass_in_electron_masses": {"300 K": [0.45, 0.45, 0.47, null], "600 K": [0.46, 0.46, 0.48, null], "900 K": [0.48, 0.48, 0.5, null]}, "highest_power_factor_over_relaxation_time_1e10_W_per_m_K2_s": {"300 K": 3.5, "600 K": 9.8, "900 K": 18}, "doping_at_that_power_factor_per_cm3": {"300 K": 3e+19, "600 K": 8e+19, "900 K": 2e+20}, "seebeck_coefficient_at_that_power_factor_microvolt_per_K": {"300 K": 130, "600 K": 131, "900 K": 126}, "gap_of_these_bands_eV": 0.84}, "structure": {"cell": {"a": 7.025, "c": 8.377}, "sites": [["Sr", "4a", 0, 0, 0.25], ["Te", "8h", 0.1403, 0.6403, 0]], "relaxed_in": "r²SCAN+rVV10", "starting_structure": "a calculated one, made by putting other elements into a structure from the Materials Project or the Crystallography Open Database and relaxing it with the learned potential PET-OMat"}, "ground_state": {"method": "r²SCAN+rVV10", "program": "dft", "energy_above_hull_meV_per_atom": 13, "magnetic_order": "none"}, "notes_on_the_results": {"notes": ["The bands are r²SCAN's, corrected by a fit to HSE06's own levels at 53 k-points. Near the edges the fit misses a point that is left out of it by about 5 meV, on average.", "The bands have a gap of 0.84 eV, against a gap of 0.50 eV in r²SCAN with spin–orbit coupling. HSE06 was made self-consistent on a thin k-mesh, which can widen a narrow gap by about 0.05 eV.", "Within 0.3 eV of their top, the valence bands have maxima at the zone-boundary point k = (0, 0, 1) (one valley). Here k is in the reciprocal axes of the conventional cell. Valleys with a barrier of under 15 meV between them count as one.", "The undoped crystal's own electrons and holes change the coefficient by 10 μV/K or more up to 10¹⁸ per cm³ at 900 K, and the second set's often at heavier doping and lower temperature too. Those values hang on the gap, and on giving electrons and holes the same relaxation time.", "The undoped values hang on the gap, and the coefficient above all on the assumption that electrons and holes have the same relaxation time. At 600 and 900 K the two sets disagree even in its sign, so the bands alone don't settle it. At 600 K they hold only for a perfect crystal, since a real one's defects can outnumber so few carriers. At 300 K the gap is too wide for the sums to give them.", "A null Seebeck coefficient at one doping is where the Fermi level would lie over 0.5 eV beyond the gap, which wasn't calculated."]}, "run_times": {"this_property": ["r²SCAN single point, 2 runs (6 atoms): 5 s (75 k-points) and 11 s (192 k-points) on 4 vCPUs (AMD EPYC).", "r²SCAN single point with band energies, 3 runs (6 atoms, 5×5×5 k-mesh): from 7 s (bands at 30 k-points) to 18 s (bands at 67 k-points) on 4 vCPUs (AMD EPYC), summing to 34 s.", "r²SCAN+SOC single point with band energies, 6 runs (6 atoms, 5×5×5 k-mesh): from 7 s (bands at 12 k-points) to 29 s (bands at 151 k-points) on 16 vCPUs (AMD EPYC), summing to 1.7 min.", "r²SCAN+SOC single point with band energies (6 atoms, 5×5×5 k-mesh, bands at 5 k-points): 18 s on 4 vCPUs (AMD EPYC).", "Gaussian-process model of a hybrid's correction to the bands, 3 runs: 1 s each on 4 vCPUs (Intel Xeon), summing to 3 s.", "HSE06+SOC single point with band energies, 2 runs (6 atoms, 16 k-points, light settings): 66 s (bands at 20 k-points) and 75 s (bands at 28 k-points) on 16 vCPUs (AMD EPYC).", "BoltzTraP2, band interpolation and Boltzmann transport (6 atoms, 3 bands, 403 irreducible k-points): 8 s on 4 vCPUs (Intel Xeon).", "BoltzTraP2, band interpolation and search for valleys (6 atoms, 3 bands, 403 irreducible k-points): 8 s on 4 vCPUs (Intel Xeon).", "Together these used 71 vCPU-minutes."]}}